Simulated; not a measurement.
{"property": "capture of carriers at a defect's level", "host": "Hf₀.₅Zr₀.₅O₂ in hafnia's polar orthorhombic form, with Hf and Zr in alternate (001) planes", "formula": "HfZrO4", "space_group": "Pc", "defect": "Si on a site of Hf next to a vacancy of O", "symbol": "Si_Hf–v_O", "level": "(0/-1)", "lies_on": "site 2 of O's 4 kinds (2 Hf and 1 Zr at a mean 2.11 Å in the crystal)", "method": "Every value is calculated by DFT, and not measured, in our plane-wave PAW DFT code. Each is under its method's name: the screened hybrid HSE06; DD-r²SCAN, which is r²SCAN with a share of 1/ε∞ = 0.205 of unscreened exact exchange; the middle-range hybrid HISS; or plain r²SCAN, whose gap is too narrow. The cell has 144 sites, on r²SCAN's lattice, with one mean-value k-point and smooth cutoffs centred on 510 eV (HSE06 and HISS) and 540 eV (DD-r²SCAN and r²SCAN). Each charge's start came from a search of many sites, shapes and spins in r²SCAN and HSE06, on an earlier build. HSE06 relaxed those starts. To find two states that a downhill path joins, one charge's structure is then given the other charge and relaxed. Each method relaxed both states at those spins, and followed each along the line through the minima, with closed shells kept unpolarised. Lower electronic states were searched for at both minima's structures, and not at the other points. The points take a looser SCF tolerance than the default, which moved a test's energy by under 0.2 meV. Where the carrier leaves its orbital on the defect, the difference of the two curves is extended as a straight line. Levels have Kumagai and Oba's correction (Phys. Rev. B 89, 195205), and count from that method's own band edges. The ions beyond the cell are added, as a second vibration that a point charge displaces, to the relaxation energies, Huang–Rhys factors, light, barriers and cross-sections. Cross-sections follow Alkauskas, Yan and Van de Walle (Phys. Rev. B 90, 075202), on each method's anharmonic curves. All take HSE06's electron–phonon coupling with the bands within 26 meV of the edge, uncorrected for the cell's charge, and a point charge's Sommerfeld factor at HSE06's harmonic mean mass. That analysis is by our own code. There is no spin–orbit coupling, dispersion term, vibrational entropy or narrowing of the gap by vibrations.", "lab_check": {"result": "This kind missed most of the marks that were set before it was compared with measurements. Only its levels passed. The figures are HSE06's, mostly for Si, Ge and GaN, and no gate oxide or silicon nitride was checked.", "levels": "Passed in HSE06 and DD-r²SCAN, and missed in the other two. 55 of 57 were found, and missed by 0.13 eV on average (10% of the gap), and by up to 0.67. DD-r²SCAN's missed by 0.13, HISS's by 0.18 and r²SCAN's by 0.28. Differences within a host missed by 0.14 eV, which is 90% of their mean size, though those over 0.2 eV had the right sign in 93% of pairs. The only three in oxides (Ga₂O₃ and ZnO) were all about 0.4 eV too shallow (34 to 71% of their depth). HSE06's gaps of GaN and AlN are 8% too narrow, and the other hybrids' 5 to 16% too wide. Oxides' gaps may be further off.", "relaxation_energies": "Missed. 20 were too large by 0.17 eV on average (53% of the measured mean), as an offset and not a factor, and the other hybrids' were larger still. In GaN about 0.07 eV of that comes from how the measured ones are defined. Changes within a host were good to 28%, and those over 0.1 eV had the right sign in 96% of pairs. Ten phonon energies were 37% too low, largely as they leave out the ions beyond the cell.", "light": "Missed. All 16 energies were too low, by 0.45 eV on average (17%; DD-r²SCAN's missed by 12% and HISS's by 11%) and by up to 1.3 in ZnO, though changes over 0.2 eV within a host all had the right sign. Ten widths in GaN were within 11% on average, but their order was unreliable.", "cross_sections": "Missed badly. 30 of 44 got a value. The 16 that release under three times their relaxation energy were off by a median factor of 10, and by up to 10⁵. The other 14 were off by a median factor of about 6,000, and by up to 10¹⁰ or more, nearly all too low, as were all 7 at attractive centres.", "barriers": "Missed. The cross-sections' own had a value for only 11, which missed by 0.02 eV on average, or as much as their size. Of the 16 classical barriers on the curves, 8 were under 0.1 eV, and the rest were 0.12 to 2.3 eV. So a high barrier or a small cross-section here doesn't show that the real capture is slow."}, "known_error": "A random sample, of 69 levels of 25 defects, was repeated in HSE06 in a cell about twice as large, at one k-point. In gaps over 2 eV the levels moved by 0.3% of the gap on average, the relaxation energies by 1.5% of their mean and the barriers by 5% of theirs. In narrower gaps those were 1.3%, 7% and 27%, the last mostly in a few cases. Cross-sections typically moved under twofold, but at worst by over 10⁵ (in Ge). By the later, fuller set of those repeats, about one in nine distances between the minima, and one in seven Huang–Rhys factors, moved by 10% or more. Searching 26 crossings in all coordinates changed their barriers by about 20% of their mean, and lowered 5 by over 0.1 eV. In a small cell, VASP's HSE06 repeated 172 sums of the two relaxation energies to 0.3% of their mean in the wider gaps, and to 0.5% in the narrower. In one more it ended in another electronic state, and was 55% higher. A barrier that rests on an extended curve is rough. Searching 61 defects again, with three times the random moves, found a lower state at 7 of their 183 stable charges (4%).", "definitions": "Q is the mass-weighted distance along the straight line from the higher charge's minimum (x = 0) to the lower's (x = 1). A charge's relaxation energy is its energy at the other's structure above its own minimum. Its phonon energy is from the cell's curvature along Q about that minimum, and its Huang–Rhys factor counts the phonons in its relaxation. A barrier on the curves is the least classical energy at which the two states meet, with the carrier at its band's edge. Tunnelling or a crossing off the line can make a real activation energy far lower, and a repulsive centre's field adds to it. Marcus's is (released − λ)²/4λ, for the mean relaxation energy λ, where the two are within twofold. A capture is inverted if it releases more than the final charge's relaxation energy. Light's energies are vertical ones, between the level and that band's edge. They're given where they lie in the gap and both charges keep the carrier on the defect, and don't show that it glows. A width is at half height, for a Gaussian. It takes one vibration along the line for all those in the cell, and so is narrower than they would give wherever soft and stiff ones both take part. A cross-section is for direct capture by many phonons alone, into one final structure, and is the coefficient over √(3kT/m), with the density-of-states mass. It leaves out capture through excited or hydrogen-like states, other vibrations, Auger capture and light, so a real one can be far larger. The carrier is taken to be in its band, though many oxides trap holes by themselves. A host's atom between the sites, with an empty site beside it, has sometimes just swung aside by about 1 Å, with its bonds whole. A small v is a vacancy.", "notes_with_values_in_HSE06_unless_they_name_another_method": ["In this host HSE06 traps a hole with no defect, about 0.35 eV from its band's edge. So a defect binds one only by as much as its level is deeper than that.", "Some of these results are doubtful; see the notes after them."], "band_gap_eV": {"HSE06": 5.62, "DD-r²SCAN": 6.33, "HISS": 6.49, "r²SCAN": 4.47}, "level_above_valence_band_eV": {"HSE06": 5.08, "DD-r²SCAN": 5.47, "HISS": 5.78, "r²SCAN": 4.22}, "distance_between_the_minima_u½Å": {"HSE06": 2.02, "DD-r²SCAN": 2.02, "HISS": 1.86, "r²SCAN": 2.01}, "longest_move_of_an_atom_Å": {"HSE06": 0.18, "DD-r²SCAN": 0.18, "HISS": 0.17, "r²SCAN": 0.17}, "part_of_each_relaxation_energy_from_ions_beyond_the_cell_eV": 0.29, "states": [{"charge": 0, "net_spin_μB": 0, "structure_in_HSE06": "One Si lies between the sites, with 3 O at 1.69 to 1.82 Å and 1 Hf at 2.92 Å. A 3-fold site of O is empty, 1.72 Å from the Si. A 7-fold site of Hf is empty, 1.23 Å from the Si. The two empty sites are 2.04 Å apart.", "relaxation_energy_eV": {"HSE06": 0.9, "DD-r²SCAN": 0.94, "HISS": 0.97, "r²SCAN": 0.83}, "phonon_energy_meV": {"HSE06": 36, "DD-r²SCAN": 37, "HISS": 41, "r²SCAN": 34}, "Huang_Rhys_factor": {"HSE06": 21.0, "DD-r²SCAN": 21.0, "HISS": 20.0, "r²SCAN": 20.0}}, {"charge": -1, "net_spin_μB": 1, "structure_in_HSE06": "One Si lies between the sites, with 3 O at 1.69 to 1.87 Å, 1 Zr at 2.85 Å and 1 Hf at 2.88 Å. A 3-fold site of O is empty, 1.72 Å from the Si. A 7-fold site of Hf is empty, 1.25 Å from the Si. The two empty sites are 2.04 Å apart.", "relaxation_is_a_rough_one_from_an_extended_curve_in": "HSE06 and r²SCAN", "relaxation_energy_eV": {"HSE06": 0.8, "DD-r²SCAN": 0.84, "HISS": 0.91, "r²SCAN": 0.73}, "phonon_energy_meV": {"HSE06": 35, "DD-r²SCAN": 37, "HISS": 41, "r²SCAN": 32}, "Huang_Rhys_factor": {"HSE06": 18.0, "DD-r²SCAN": 19.0, "HISS": 19.0, "r²SCAN": 18.0}}], "electron_capture": {"reaction": "Si_Hf–v_O(0) + e⁻ → Si_Hf–v_O(-1)", "centre": "neutral", "energy_released_eV": {"HSE06": 0.54, "DD-r²SCAN": 0.86, "HISS": 0.72, "r²SCAN": 0.25}, "barrier_rests_on_an_extended_curve_in": "HSE06 and r²SCAN", "barrier_on_the_curves_eV": {"HSE06": 0.02, "DD-r²SCAN": 0.0, "HISS": 0.01, "r²SCAN": 0.09}, "Marcus's_barrier_eV": {"HSE06": 0.03, "DD-r²SCAN": 0.0, "HISS": 0.01, "r²SCAN": 0.09}, "absorbed_light_that_frees_the_carrier_eV": {"HSE06": 1.44, "DD-r²SCAN": 1.8, "HISS": 1.69, "r²SCAN": 1.08}, "direct_multiphonon_cross_section_at_300_K_cm²": {"HSE06": 4.3e-15, "DD-r²SCAN": 1.1e-14, "HISS": 5.5e-15, "r²SCAN": 4.2e-16}, "its_range_among_the_hybrids_in_decades": 0.4, "in_HSE06": {"coupling_eV_per_u½Å": 0.028, "coupling_taken_at": "Si_Hf–v_O(-1)", "Sommerfeld_factor_at_300_K": 1.0, "coefficient_at_300_K_cm³_per_s": 3.7e-08, "cross_section_cm²": {"150 K": 6.1e-15, "450 K": 3.4e-15}, "its_activation_energy_near_300_K_eV": -0.01}}, "hole_capture": {"reaction": "Si_Hf–v_O(-1) + h⁺ → Si_Hf–v_O(0)", "centre": "attractive", "energy_released_eV": {"HSE06": 5.08, "DD-r²SCAN": 5.47, "HISS": 5.78, "r²SCAN": 4.22}, "barrier_on_the_curves_eV": {"HSE06": "over 2.5", "DD-r²SCAN": "over 2.5", "HISS": "over 2.5", "r²SCAN": "over 2.5"}, "Marcus's_barrier_eV": {"HSE06": "over 2.5", "DD-r²SCAN": "over 2.5", "HISS": "over 2.5", "r²SCAN": "over 2.5"}, "emitted_light_eV": {"HSE06": 4.18, "DD-r²SCAN": 4.53, "HISS": 4.8, "r²SCAN": 3.39}, "its_width_at_0_K_eV": {"HSE06": 0.5, "DD-r²SCAN": 0.51, "HISS": 0.53, "r²SCAN": 0.49}, "absorbed_light_that_frees_the_carrier_eV": {"DD-r²SCAN": 6.31}, "doubts_on_the_cross_section": "In HSE06 the capture releases over three times its relaxation energy, where one vibration gives far too little, and other routes usually take over. An attractive centre often captures much faster through its hydrogen-like states.", "direct_multiphonon_cross_section_at_300_K_cm²": {"HSE06": "under 1e-24", "DD-r²SCAN": "under 1e-24", "HISS": "under 1e-24", "r²SCAN": "under 1e-24"}, "in_HSE06": {"coupling_eV_per_u½Å": 0.013, "coupling_taken_at": "Si_Hf–v_O(-1)", "Sommerfeld_factor_at_300_K": 9.0}}, "agreement_between_methods": {"the_level_lies": {"in the gap's upper half": "HSE06, DD-r²SCAN, HISS and r²SCAN"}, "the_lower_barrier_on_the_curves_is": {"the electron's": "HSE06, DD-r²SCAN, HISS and r²SCAN"}, "the_electron's_capture_is": {"not inverted": "HSE06, HISS and r²SCAN", "inverted": "DD-r²SCAN"}, "the_hole's_capture_is": {"inverted": "HSE06, DD-r²SCAN, HISS and r²SCAN"}, "range_of_λ_among_the_hybrids_as_percent_of_its_mean": 10}, "atoms_in_HSE06": {"orbital_that_takes_the_carrier": "By Löwdin's projections at x = 0.5 and one k-point, which can make like atoms differ, it has 47% on Zr2 (mostly d), 13% on Si1 (mostly p) and 7% on Hf1 (mostly d), and 6% on the half of the atoms that is furthest from the defect.", "bonds_and_near_distances_that_change_most_Å_from_0_to_-1": ["Zr4–O11 2.301 → 2.168", "Zr2–Si1 2.961 → 2.852", "Zr2–O12 2.114 → 2.197", "O13–Zr2 2.023 → 2.105", "Zr3–O1 2.254 → 2.179", "O11–Zr2 2.128 → 2.187"], "shortest_distances_between_a_vacancy's_neighbours_Å": ["Hf–Si 2.92 → 2.88 (3.77 in the perfect crystal)", "Zr–Hf 3.65 → 3.64 (3.43 in the perfect crystal)", "Zr–Si 3.92 → 3.94 (3.72 in the perfect crystal)"], "columns": "atom | place at x = 0, in Å from the defect's middle | move to x = 1, in Å | moments at x = 0 and 1, in μB | Bader charges likewise", "nearest_atoms": ["Si1 | -0.23 -0.12 0.68 | 0.03 0.03 0.03 | 0.00 0.15 | 1.86 1.72", "O1 | 0.97 0.23 1.81 | 0.00 -0.09 0.09 | 0.00 0.02 | -1.54 -1.56", "O2 | -0.83 -1.62 1.22 | -0.02 0.00 0.02 | 0.00 0.02 | -1.54 -1.53", "O3 | -1.44 0.77 1.71 | -0.05 0.00 0.04 | 0.00 0.02 | -1.54 -1.54", "Hf1 | -2.19 1.95 0.02 | 0.05 0.00 0.03 | 0.00 0.06 | 2.69 2.66", "Zr1 | 0.33 1.94 -2.61 | 0.00 0.01 -0.01 | 0.00 0.00 | 2.71 2.70", "O4 | 2.30 0.39 -0.89 | 0.01 -0.02 0.03 | 0.00 0.00 | -1.32 -1.32", "O5 | -1.02 3.07 -1.24 | 0.02 0.01 -0.01 | 0.00 0.01 | -1.41 -1.42", "O6 | 1.78 -2.31 -1.34 | 0.01 -0.01 0.00 | 0.00 0.00 | -1.34 -1.34", "O7 | 1.86 -2.25 1.39 | 0.00 -0.02 0.00 | 0.00 0.00 | -1.33 -1.33", "O8 | -1.19 -1.94 -1.38 | 0.00 0.00 0.00 | 0.00 0.01 | -1.33 -1.33", "O9 | -2.92 0.24 -0.71 | 0.00 0.01 0.00 | 0.00 0.01 | -1.39 -1.39", "O10 | -1.49 0.92 -3.19 | 0.00 0.01 0.00 | 0.00 0.00 | -1.38 -1.38", "Zr2 | 0.26 2.02 2.67 | -0.04 0.00 -0.09 | 0.00 0.44 | 2.73 2.41", "O11 | -0.83 3.23 1.30 | -0.09 0.15 0.01 | 0.00 0.04 | -1.39 -1.42", "Zr3 | 2.83 -0.83 2.52 | -0.01 0.00 0.00 | 0.00 0.02 | 2.74 2.73", "O12 | -0.37 0.91 4.36 | -0.01 -0.01 0.02 | 0.00 0.01 | -1.38 -1.38", "O13 | 1.58 2.96 3.87 | 0.03 -0.01 -0.03 | 0.00 0.01 | -1.37 -1.39", "Zr4 | -2.42 4.30 2.56 | -0.01 0.00 0.00 | 0.00 0.02 | 2.74 2.73"]}, "curves_in_HSE06": {"columns": "x | Q in u½Å | the cell's energy in eV above its own minimum, of Si_Hf–v_O(0) | of Si_Hf–v_O(-1). Brackets mark a point that the curve leaves out, as one charge's electrons are changing their state there or before it, and a dash one that wasn't obtained.", "points": ["-2.02 | -4.08 | 2.603 | –", "-1.49 | -3.01 | 1.403 | –", "-0.98 | -1.98 | 0.603 | –", "-0.48 | -0.96 | 0.142 | (0.662)", "0.00 | 0.00 | 0.000 | (0.482)", "0.25 | 0.50 | 0.039 | 0.298", "0.50 | 1.01 | 0.154 | 0.139", "0.75 | 1.51 | 0.345 | 0.036", "1.00 | 2.02 | 0.612 | 0.000", "1.50 | 3.02 | 1.362 | 0.152", "1.98 | 3.99 | 2.376 | 0.610", "2.47 | 4.98 | 3.697 | 1.406", "2.98 | 6.02 | 5.394 | 2.605"]}, "host_crystal": {"primitive_cell_Å": ["0.0000 5.0511 0.0000", "-0.0077 0.0000 5.0781", "5.2654 0.0000 -0.0080"], "supercell_matrix": [[-2, 1, -1], [1, -2, -1], [-1, -2, 1]], "nearest_image_Å": 12.5, "means_over_directions_in_r²SCAN": {"optical_permittivity": 4.88, "static_permittivity": 23.6, "mean_longitudinal_optical_phonon_meV": 83}, "masses_of_one_band_and_valley_in_HSE06": {"electron": {"density_of_states": 1.8, "harmonic_mean": 1.8}, "hole": {"density_of_states": 2.5, "harmonic_mean": 1.7}}}, "notes_on_the_results": {"notes_with_values_in_HSE06_unless_they_name_another_method": ["In Si_Hf–v_O(0), Si has left its site.", "This Si_Hf–v_O(-1) lies 0.30 eV above the lowest that was found at that charge, and so is metastable. The level between the two charges' lowest states is at 4.78 eV from the valence band's edge.", "In Si_Hf–v_O(-1), Si has left its site."]}, "run_times": ["HSE06 relaxation and search for lower electronic states in our DFT code, 4 runs (143 atoms): 30 to 42 s each on one H100.", "HSE06 in our DFT code: both charges' relaxations, the points of both curves, and the searches for lower electronic states (143 atoms): 199 s on one H100.", "HSE06 relaxation of the perfect supercell, and band edges in the primitive cell, in our DFT code (144 atoms): 24 s on one H200.", "HSE06 electron–phonon couplings with the band edges in our DFT code (143 atoms): 139 s on one H100.", "DD-r²SCAN in our DFT code: both charges' relaxations, the points of both curves, and the searches for lower electronic states (143 atoms): 341 s on one H100.", "DD-r²SCAN relaxation of the perfect supercell, and band edges in the primitive cell, in our DFT code (144 atoms): 24 s on one H200.", "HISS in our DFT code: both charges' relaxations, the points of both curves, and the searches for lower electronic states (143 atoms): 253 s on one H100.", "HISS relaxation of the perfect supercell, and band edges in the primitive cell, in our DFT code (144 atoms): 34 s on one H200.", "r²SCAN in our DFT code: both charges' relaxations, the points of both curves, and the searches for lower electronic states (143 atoms): 1,561 s on 32 vCPUs (Intel Xeon Platinum 8488C).", "r²SCAN relaxation of the perfect supercell, and band edges in the primitive cell, in our DFT code (144 atoms): 17 s on 32 vCPUs (AMD EPYC)."]}